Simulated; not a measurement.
{"formula": "V3B2", "space_group": "P4/mbm", "property": "surface energy and work function", "of": {"face": "(1 1 0)", "terminations": ["V, with 2 V at 0.58 Å beneath it as cut", "B, with V2B2 at 0.89 Å beneath it as cut"]}, "method": {"name": "r²SCAN on a slab", "program": "dft", "known_error": "In our r²SCAN tests, work functions were 0.2 eV too low on average and up to 0.7 (37 faces of 16 crystals), and five elements' mean surface energies within 21% of measurement; compounds' are untested."}, "notes": ["The surface stress is rough: in our test on one face of a metal, it went from 0.8 to 1.9 N/m with the mesh and the thickness.", "The cut breaks 41.3 V–B (2.26 to 2.31 Å) and 37.1 V–V (2.58 to 2.97 Å) bonds per nm², for the two new faces together.", "The slab's two sides differ, so its energy and stress are their means, and any pair of numbers is in the order of the terminations.", "The slab is bare and stoichiometric. A learned potential (PET-OMat) chose its cut and starting positions, from which r²SCAN relaxed it, with its middle held. A reconstruction may have been missed, and no other thickness was tried."], "structure": {"cell": {"a": 5.701, "c": 3.007}, "sites": [["V", "2a", 0, 0, 0], ["V", "4h", 0.1783, 0.6783, 0.5], ["B", "4g", 0.3892, 0.8892, 0]], "relaxed_in": "r²SCAN", "starting_structure": "a measured one from the Crystallography Open Database", "slab": {"atoms": 30, "thickness_A": 12.1, "surface_cell": {"a": 3.01, "b": 8.06, "gamma": 90.0}}}, "values": {"mean_surface_energy_J_per_m2": 4.08, "work_function_eV": [4.85, 5.26], "mean_tensile_surface_stress_averaged_over_directions_N_per_m": 3.1, "outer_atoms_move_out_from_slab_middle_A": [{"V": -0.16}, {"B": -0.17}]}, "ground_state": {"method": "r²SCAN", "program": "dft", "energy_above_hull_meV_per_atom": 0, "magnetic_order": "none"}, "run_times": {"this_property": ["The learned potential PET-OMat, first guess at the structure, which DFT may not use (10 atoms): 14 s on 4 vCPUs (AMD EPYC).", "The learned potential PET-OMat, screening and relaxations of candidate slabs, 3 runs (at most 112 atoms): from 39 s (1 face) to 2.8 min (11 faces) on 16 vCPUs (AMD EPYC), summing to 4.1 min.", "r²SCAN relaxation in a fixed cell, 4 runs (cell with vacuum): from 80 s (30 atoms, 60 k-points, 5 steps) to 13 min (60 atoms, 48 k-points, 5 steps) on 16 vCPUs, summing to 19 min.", "r²SCAN single point, 8 runs: from 7 s (10 atoms, 2,160 k-points) to 75 s (60 atoms, 90 k-points, cell with vacuum) on 16 vCPUs (AMD EPYC), summing to 4.3 min.", "Together these used 7.4 vCPU-hours.", "These runs were for 4 cuts of its faces together."]}}